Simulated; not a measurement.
{"formula": "Ag2CdSiSe3S", "space_group": "Cm", "property": "point defect", "of": {"defect": "S vacancy"}, "method": {"name": "HSE06 supercell at one k-point, with the atoms held where r²SCAN+rVV10 left them after a search in PBEsol, and corrected for its size", "program": "VASP 6.6.1, with our DFT code for the band gap and the permittivities, and pydefect 0.10.1 for the correction", "known_error": "Seven anion vacancies' levels were 0.5 eV from measured ones on average."}, "notes": ["Charges from +2 to −2 were calculated, in a supercell of 48 atoms whose images lie 10.8 Å apart. There, at one mean-value k-point, away from Γ, VASP relaxed 14 defect structures with PBEsol, and then, with r²SCAN+rVV10, the best at each charge that the defect held. A relaxation stops, often at its first step in the second functional, once it is predicted to gain under 4 meV more in the first or 8 meV in the second, and that gain is counted. One that runs out of steps may have up to 50 meV left. The size correction (after Kumagai and Oba) uses a static permittivity of 8.9 to 10.6 by axis.", "Only the nearest neighbours are listed, so longer bonds may be left out.", "The remaining notes are on the crystal's structure and ground state.", "r²SCAN+rVV10 puts Cu's and Ag's filled d levels too high, so such a compound's gap is typically 0.6 to 1.1 eV too narrow, and can close."], "caution": "Some of these results are doubtful; see the notes after them.", "values": {"host_band_gap_eV": 1.52, "stable_charges": [2, 0, -1], "transition_levels": [{"charges": "+2/0", "above_valence_band_eV": 0.24, "below_conduction_band_eV": 1.27}, {"charges": "0/-1", "above_valence_band_eV": 1.34, "below_conduction_band_eV": 0.17}]}, "structure": {"cell": {"a": 8.05, "b": 8.149, "c": 7.134, "beta": 123.69}, "sites": [["Ag", "4b", 0, 0.2303, 0], ["Cd", "2a", 0.5122, 0, 0.4839], ["Si", "2a", 1.0114, 0, 0.4836], ["Se", "2a", 0.6703, 0, 0.2408], ["Se", "4b", 0.1157, 0.2221, 0.7178], ["S", "2a", 0.1257, 0, 0.2758]], "relaxed_in": "r²SCAN+rVV10", "starting_structure": "a calculated one from the Open Quantum Materials Database"}, "ground_state": {"method": "r²SCAN+rVV10", "program": "our DFT code", "energy_above_hull_meV_per_atom": 43, "magnetic_order": "none"}, "notes_on_the_results": {"notes": ["VASP then ran HSE06 on five of the defect's structures and on the perfect cell, with the atoms held. Those are the states that were stable in r²SCAN or might become so, and the hybrid hasn't tested any other charge. The valence-band top is the perfect cell's highest level, moved by r²SCAN's step from its k-point to the true top, and the gap of 1.5 eV is HSE06's by our DFT code.", "As the Fermi level rises through the gap, the defect's charge goes from +2 to 0, then −1. (+2/0) lies 0.24 eV above the valence-band top and 1.27 eV below the conduction-band bottom. It takes more than one electron at once (negative U), and there the charge +1 lies 0.50 eV higher. (0/−1) lies 1.34 eV above the valence-band top and 0.17 eV below the conduction-band bottom.", "Counting from the valence-band top, the study from r²SCAN+rVV10's energies, in the same gap, has (+2/0) at 0.03 eV; (0/−1) at 1.26 eV.", "At a charge of +2, its nearest Si (at first 2.14 Å away) moves about 0.75 Å outwards, its 2 nearest Ag (at first 2.49 Å away) move about 0.8 Å outwards, and its nearest Cd (at first 2.60 Å away) moves about 0.75 Å outwards. At a charge of 0, one Ag atom nearby moves 1.5 Å towards the site, and then has 1 Se at 2.62 Å, 1 Si at 2.64 Å, 1 Ag at 2.70 Å and 1 Cd at 3.02 Å, while one other Ag atom moves 1.5 Å towards the site. At a charge of −1, with one unpaired electron and 54% of the atoms' spin on one Cd, one Si and two Ag, one Ag atom nearby moves 1.4 Å towards the site, and then has 1 Se at 2.63 Å, 1 Si at 2.66 Å, 1 Ag at 2.67 Å and 1 Cd at 2.82 Å, while one other Ag atom moves 1.4 Å towards the site.", "That near the valence-band top, and at so high a charge, (+2/0) may not lie in the gap at all, given the error of the correction for the cell's size."]}, "run_times": {"this_property": ["Our DFT code, r²SCAN single point, 2 runs (8 atoms): 14 s (60 k-points) and 16 s (200 k-points) on 4 vCPUs.", "Our DFT code, r²SCAN single point with band energies, 3 runs (8 atoms): from 15 s (128 k-points, bands at 10 k-points) to 46 s (128 k-points, bands at 173 k-points) on 4 vCPUs, summing to 81 s.", "Our DFT code, HSE06 single point with band energies (8 atoms, 75 k-points, bands at 2 k-points): 1.7 min on 16 vCPUs (AMD EPYC).", "Our DFT code, r²SCAN DFPT Γ-point phonons, permittivity and Born charges with their ground state (8 atoms, 128 k-points, 432-point k-mesh for the density and further k-points of its own for the field's response): 2.0 min on 16 vCPUs (AMD EPYC).", "pydefect, finite-size charge corrections, 19 runs: 2 to 3 s each on 4 vCPUs (AMD EPYC), summing to 46 s.", "Its runs, timed or not, include those on the perfect crystal, and the semilocal search for the defect's structures."]}}